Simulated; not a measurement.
{"formula": "ReI3", "space_group": "P2_1/m", "property": "Bader charges", "method": {"name": "r²SCAN+rVV10, with Bader's analysis of the density", "program": "our DFT code", "known_error": "In our tests on over 100 crystals, our DFT code's and VASP's mean charges of an element differed by 0.01 e in the median, and by about 0.3 e at most, in perchlorates, where our DFT code's match a calculation with all the electrons."}, "notes": ["A Bader charge is not an oxidation state: in a salt it's usually smaller, and in an alloy it also counts how the atoms share the space.", "Our own script averages the atoms' charges, and gives any maximum of the density on a bond between two like atoms of a non-metal or metalloid to those atoms.", "The values leave out spin–orbit coupling."], "caution": "The crystal's structure or ground state is in some doubt; see the notes after the results.", "structure": {"cell": {"a": 8.826, "b": 11.366, "c": 9.31, "beta": 109.68}, "sites": [["Re", "2e", 0.1743, 0.25, 0.364], ["Re", "4f", 0.1697, 0.1411, 0.1385], ["I", "2e", 0.1546, 0.25, 0.8694], ["I", "2e", 0.4613, 0.25, 0.5634], ["I", "2e", 0.8909, 0.25, 0.3932], ["I", "4f", 0.1535, 0.5907, 0.9832], ["I", "4f", 0.1719, 0.0082, 0.3868], ["I", "4f", 0.4758, 0.0899, 0.1947]], "relaxed_in": "r²SCAN+rVV10", "starting_structure": "a calculated one from the Materials Project"}, "values": {"mean_charges_e": {"Re": 0.68, "I": -0.23}, "mean_basin_volumes_Å3": {"Re": 16.7, "I": 42.4}}, "ground_state": {"method": "r²SCAN+rVV10", "program": "our DFT code", "energy_above_hull_meV_per_atom": 0, "magnetic_order": "none"}, "notes_on_the_results": {"notes": ["The remaining notes are on the crystal's structure and ground state.", "At its size, the gap in r²SCAN+rVV10 is typically 20 to 40% too narrow, by our tests, and can be under half the real one."]}, "run_times": {"this_property": ["Our DFT code, r²SCAN+rVV10 single point with Bader charges (24 atoms, 48 k-points): 31 s on 16 vCPUs (AMD EPYC)."]}}